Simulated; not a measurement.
{"series": "Protons in whole cells of amorphous In–W oxides", "what_changes": "W's share of the cations, with the O that keeps every cation fully oxidised, and the cells' size and rate of cooling where the members' names differ in them. Size alone can do as much as a cation, since In-rich cells of 60 metal atoms quenched 2 to 3% denser than those of 72. Films of In, Ga and Zn alone, but for In₂O₃ in its smaller cells, were quenched by another version of the learned potential", "about": "These values are gathered from the members' own records, and the series may have further members that aren't given here. A pair of members is compared in the methods that have both. The methods disagree on it if two put it in opposite orders, each by more than any stated margin, and it's otherwise too close to tell if one is within that margin. Signs are counted likewise. A percentage is null where the mean size is within the margin. Agreement between methods doesn't show that they're right.", "quantities": [{"quantity": "the mean over cells of the level (+1/−1) between a cell's lowest forms, with H⁻ alone at −1, from the conduction edge, in eV", "methods_and_checks": [{"for": ["In₂O₃, in cells of 150 atoms, cooled at 30 K/ps"], "about": "Plane-wave PAW DFT, in periodic amorphous cells of 52 to 72 metal atoms that a learned potential quenched and r²SCAN relaxed. r²SCAN found the structures, and the hybrids are single points there. DD-PBE0 has 1/ε∞ of exact exchange, and HISS is a double range-separated hybrid. \"HSE06, relaxed\" is no single point, but has each structure converged again in HSE06. The hybrids ran only at each cell's weightiest sites and saddles, of which there are mostly 10 to 25. The film wasn't annealed about the proton. At −1, H may be H⁻ on metal, or a hydroxyl beside two electrons that metals trap, which in In–Ga–Zn oxides is usually the lower. The methods share their cells, so they can agree on a difference that is only the cells' scatter, and the margin is only about one standard error of a difference. A formation energy has the Fermi level at the same method's conduction edge, with the atoms at rest, counts O from ½O₂ and H from ½H₂, and has Kumagai and Oba's correction for a charge's images, as the mean over the cell's converged structures at that charge. The level is the Fermi level at which the lowest forms that were found at the two charges tie, wherever they lie in the cell. It's counted from that edge, so one in the gap is negative. Nothing that this method gives for defects in this film has been checked against measurements. Against six measured amorphous oxides with Sn or Mg, HSE06's gaps were on average 31% too narrow, and HISS's and DD-PBE0's 12 and 15% off (root mean squares). What follows is of the same method in oxides of In, Ga and Zn alone. We found no measured thermodynamic level or formation energy of this defect in an amorphous film, so those and their trends with composition are unchecked. r²SCAN and HSE06 make H a shallow donor in crystalline ZnO, In₂O₃ and β-Ga₂O₃, as H or muonium is observed to be, while DD-PBE0 and HISS put its (+1/−1) level 0.3 eV under β-Ga₂O₃'s conduction edge. In dense amorphous InGaZnO₄ each method makes the lowest H⁺ stabler than the lowest H⁻ up to the conduction edge, in all eight cells, and in HSE06 no neutral atom was stable at any of 58 sites, as measured carriers and muons imply. A hydroxyl beside two trapped electrons, which was searched after that check, is stabler than the cell's lowest H⁺ at the edge in one of them in DD-PBE0 and HISS, and in none in r²SCAN or HSE06. With no bar set, H⁻'s filled level there (at the 50 or so sites where it stood out from the valence band) was on average 27% shallower in HSE06 than a measured state that grows with H but may be OH's, and 3 to 6% deeper in HISS and DD-PBE0. Five of hydrogen's harmonic wavenumbers in crystalline ZnO and In₂O₃ were 5.3% from measured ones in r²SCAN (root mean square, with the stretches' anharmonicity taken out), which just misses our bar of 5%. HSE06's gap of amorphous InGaZnO₄ is 21% under measured ones, and DD-PBE0's and HISS's are 8 to 9% over."}, {"for": ["In:W = 14:1, in cells of 156 atoms, cooled at 30 K/ps", "In:W = 5:1, in cells of 165 atoms, cooled at 30 K/ps"], "about": "Plane-wave PAW DFT, in periodic amorphous cells of 52 to 72 metal atoms that a learned potential quenched and r²SCAN relaxed. r²SCAN found the structures, and the hybrids are single points there. DD-PBE0 has 1/ε∞ of exact exchange, and HISS is a double range-separated hybrid. \"HSE06, relaxed\" is no single point, but has each structure converged again in HSE06. The hybrids ran only at each cell's weightiest sites and saddles, of which there are mostly 10 to 25. The film wasn't annealed about the proton. At −1, H may be H⁻ on metal, or a hydroxyl beside two electrons that metals trap, which in In–Ga–Zn oxides is usually the lower. No search was made for single electrons on one or two W ions, which r²SCAN may not hold. The methods share their cells, so they can agree on a difference that is only the cells' scatter, and the margin is only about one standard error of a difference. A formation energy has the Fermi level at the same method's conduction edge, with the atoms at rest, counts O from ½O₂ and H from ½H₂, and has Kumagai and Oba's correction for a charge's images, as the mean over the cell's converged structures at that charge. The level is the Fermi level at which the lowest forms that were found at the two charges tie, wherever they lie in the cell. It's counted from that edge, so one in the gap is negative. Nothing that this method gives for defects in this film has been checked against measurements. Against six measured amorphous oxides with Sn or Mg, HSE06's gaps were on average 31% too narrow, and HISS's and DD-PBE0's 12 and 15% off (root mean squares). What follows is of the same method in oxides of In, Ga and Zn alone. We found no measured thermodynamic level or formation energy of this defect in an amorphous film, so those and their trends with composition are unchecked. r²SCAN and HSE06 make H a shallow donor in crystalline ZnO, In₂O₃ and β-Ga₂O₃, as H or muonium is observed to be, while DD-PBE0 and HISS put its (+1/−1) level 0.3 eV under β-Ga₂O₃'s conduction edge. In dense amorphous InGaZnO₄ each method makes the lowest H⁺ stabler than the lowest H⁻ up to the conduction edge, in all eight cells, and in HSE06 no neutral atom was stable at any of 58 sites, as measured carriers and muons imply. A hydroxyl beside two trapped electrons, which was searched after that check, is stabler than the cell's lowest H⁺ at the edge in one of them in DD-PBE0 and HISS, and in none in r²SCAN or HSE06. With no bar set, H⁻'s filled level there (at the 50 or so sites where it stood out from the valence band) was on average 27% shallower in HSE06 than a measured state that grows with H but may be OH's, and 3 to 6% deeper in HISS and DD-PBE0. Five of hydrogen's harmonic wavenumbers in crystalline ZnO and In₂O₃ were 5.3% from measured ones in r²SCAN (root mean square, with the stretches' anharmonicity taken out), which just misses our bar of 5%. HSE06's gap of amorphous InGaZnO₄ is 21% under measured ones, and DD-PBE0's and HISS's are 8 to 9% over."}], "members": [{"member": "In₂O₃, in cells of 150 atoms, cooled at 30 K/ps", "note": "6 cells have it, and the standard error is about 0.03.", "r²SCAN": 1.61, "HSE06": 1.52, "DD-PBE0": 1.26, "HISS": 1.13, "HSE06, relaxed": 1.48}, {"member": "In:W = 14:1, in cells of 156 atoms, cooled at 30 K/ps", "note": "6 cells have it, and the standard error is about 0.07.", "r²SCAN": 1.31, "HSE06": 1.2, "DD-PBE0": 0.92, "HISS": 0.85, "HSE06, relaxed": 1.15}, {"member": "In:W = 5:1, in cells of 165 atoms, cooled at 30 K/ps", "note": "6 cells have it, and the standard error is about 0.04.", "r²SCAN": 0.81, "HSE06": 0.68, "DD-PBE0": 0.32, "HISS": 0.36, "HSE06, relaxed": 0.64}], "agreement": {"margin": 0.1, "all methods": {"on_each_member's_sign": {"agree": 3, "disagree": 0}, "on_each_pair's_order": {"agree": 3, "disagree": 0}}, "HSE06 against r²SCAN": {"on_each_member's_sign": {"agree": 3, "disagree": 0}, "on_each_pair's_order": {"agree": 3, "disagree": 0}, "mean_difference": -0.11, "mean_absolute_difference_as_percent_of_the_mean_size": 8.8, "mean_absolute_difference_in_changes_between_members_as_percent_of_their_mean_size": 5.0}, "DD-PBE0 against r²SCAN": {"on_each_member's_sign": {"agree": 3, "disagree": 0}, "on_each_pair's_order": {"agree": 3, "disagree": 0}, "mean_difference": -0.41, "mean_absolute_difference_as_percent_of_the_mean_size": 33.0, "mean_absolute_difference_in_changes_between_members_as_percent_of_their_mean_size": 17.5}, "HISS against r²SCAN": {"on_each_member's_sign": {"agree": 3, "disagree": 0}, "on_each_pair's_order": {"agree": 3, "disagree": 0}, "mean_difference": -0.463, "mean_absolute_difference_as_percent_of_the_mean_size": 37.3, "mean_absolute_difference_in_changes_between_members_as_percent_of_their_mean_size": 3.8}, "HSE06, relaxed against r²SCAN": {"on_each_member's_sign": {"agree": 3, "disagree": 0}, "on_each_pair's_order": {"agree": 3, "disagree": 0}, "mean_difference": -0.153, "mean_absolute_difference_as_percent_of_the_mean_size": 12.3, "mean_absolute_difference_in_changes_between_members_as_percent_of_their_mean_size": 5.0}}}, {"quantity": "the mean over cells of the level (+1/−1) between a cell's lowest forms, with the lower of H⁻ and a hydroxyl beside two trapped electrons, from the conduction edge, in eV", "methods_and_checks": [{"for": ["In₂O₃, in cells of 150 atoms, cooled at 30 K/ps"], "about": "Plane-wave PAW DFT, in periodic amorphous cells of 52 to 72 metal atoms that a learned potential quenched and r²SCAN relaxed. r²SCAN found the structures, and the hybrids are single points there. DD-PBE0 has 1/ε∞ of exact exchange, and HISS is a double range-separated hybrid. \"HSE06, relaxed\" is no single point, but has each structure converged again in HSE06. The hybrids ran only at each cell's weightiest sites and saddles, of which there are mostly 10 to 25. The film wasn't annealed about the proton. At −1, H may be H⁻ on metal, or a hydroxyl beside two electrons that metals trap, which in In–Ga–Zn oxides is usually the lower. The methods share their cells, so they can agree on a difference that is only the cells' scatter, and the margin is only about one standard error of a difference. A formation energy has the Fermi level at the same method's conduction edge, with the atoms at rest, counts O from ½O₂ and H from ½H₂, and has Kumagai and Oba's correction for a charge's images, as the mean over the cell's converged structures at that charge. The level is the Fermi level at which the lowest forms that were found at the two charges tie, wherever they lie in the cell. It's counted from that edge, so one in the gap is negative. At −1, H was also searched throughout the cell as a hydroxyl beside two electrons that metals trap, mostly by drawing two metals together as the O between them made way, or by making room for a lone pair on any Sn, Sb or Ge. That search was at (¼, ¼, ¼), and passed over any form whose undoing left the glass itself lower. Each such form has its own correction for images. It had no hops, so how fast it arises is unknown. Nothing that this method gives for defects in this film has been checked against measurements. Against six measured amorphous oxides with Sn or Mg, HSE06's gaps were on average 31% too narrow, and HISS's and DD-PBE0's 12 and 15% off (root mean squares). What follows is of the same method in oxides of In, Ga and Zn alone. We found no measured thermodynamic level or formation energy of this defect in an amorphous film, so those and their trends with composition are unchecked. r²SCAN and HSE06 make H a shallow donor in crystalline ZnO, In₂O₃ and β-Ga₂O₃, as H or muonium is observed to be, while DD-PBE0 and HISS put its (+1/−1) level 0.3 eV under β-Ga₂O₃'s conduction edge. In dense amorphous InGaZnO₄ each method makes the lowest H⁺ stabler than the lowest H⁻ up to the conduction edge, in all eight cells, and in HSE06 no neutral atom was stable at any of 58 sites, as measured carriers and muons imply. A hydroxyl beside two trapped electrons, which was searched after that check, is stabler than the cell's lowest H⁺ at the edge in one of them in DD-PBE0 and HISS, and in none in r²SCAN or HSE06. With no bar set, H⁻'s filled level there (at the 50 or so sites where it stood out from the valence band) was on average 27% shallower in HSE06 than a measured state that grows with H but may be OH's, and 3 to 6% deeper in HISS and DD-PBE0. Five of hydrogen's harmonic wavenumbers in crystalline ZnO and In₂O₃ were 5.3% from measured ones in r²SCAN (root mean square, with the stretches' anharmonicity taken out), which just misses our bar of 5%. HSE06's gap of amorphous InGaZnO₄ is 21% under measured ones, and DD-PBE0's and HISS's are 8 to 9% over."}, {"for": ["In:W = 14:1, in cells of 156 atoms, cooled at 30 K/ps", "In:W = 5:1, in cells of 165 atoms, cooled at 30 K/ps"], "about": "Plane-wave PAW DFT, in periodic amorphous cells of 52 to 72 metal atoms that a learned potential quenched and r²SCAN relaxed. r²SCAN found the structures, and the hybrids are single points there. DD-PBE0 has 1/ε∞ of exact exchange, and HISS is a double range-separated hybrid. \"HSE06, relaxed\" is no single point, but has each structure converged again in HSE06. The hybrids ran only at each cell's weightiest sites and saddles, of which there are mostly 10 to 25. The film wasn't annealed about the proton. At −1, H may be H⁻ on metal, or a hydroxyl beside two electrons that metals trap, which in In–Ga–Zn oxides is usually the lower. No search was made for single electrons on one or two W ions, which r²SCAN may not hold. The methods share their cells, so they can agree on a difference that is only the cells' scatter, and the margin is only about one standard error of a difference. A formation energy has the Fermi level at the same method's conduction edge, with the atoms at rest, counts O from ½O₂ and H from ½H₂, and has Kumagai and Oba's correction for a charge's images, as the mean over the cell's converged structures at that charge. The level is the Fermi level at which the lowest forms that were found at the two charges tie, wherever they lie in the cell. It's counted from that edge, so one in the gap is negative. At −1, H was also searched throughout the cell as a hydroxyl beside two electrons that metals trap, mostly by drawing two metals together as the O between them made way, or by making room for a lone pair on any Sn, Sb or Ge. That search was at (¼, ¼, ¼), and passed over any form whose undoing left the glass itself lower. Each such form has its own correction for images. It had no hops, so how fast it arises is unknown. Nothing that this method gives for defects in this film has been checked against measurements. Against six measured amorphous oxides with Sn or Mg, HSE06's gaps were on average 31% too narrow, and HISS's and DD-PBE0's 12 and 15% off (root mean squares). What follows is of the same method in oxides of In, Ga and Zn alone. We found no measured thermodynamic level or formation energy of this defect in an amorphous film, so those and their trends with composition are unchecked. r²SCAN and HSE06 make H a shallow donor in crystalline ZnO, In₂O₃ and β-Ga₂O₃, as H or muonium is observed to be, while DD-PBE0 and HISS put its (+1/−1) level 0.3 eV under β-Ga₂O₃'s conduction edge. In dense amorphous InGaZnO₄ each method makes the lowest H⁺ stabler than the lowest H⁻ up to the conduction edge, in all eight cells, and in HSE06 no neutral atom was stable at any of 58 sites, as measured carriers and muons imply. A hydroxyl beside two trapped electrons, which was searched after that check, is stabler than the cell's lowest H⁺ at the edge in one of them in DD-PBE0 and HISS, and in none in r²SCAN or HSE06. With no bar set, H⁻'s filled level there (at the 50 or so sites where it stood out from the valence band) was on average 27% shallower in HSE06 than a measured state that grows with H but may be OH's, and 3 to 6% deeper in HISS and DD-PBE0. Five of hydrogen's harmonic wavenumbers in crystalline ZnO and In₂O₃ were 5.3% from measured ones in r²SCAN (root mean square, with the stretches' anharmonicity taken out), which just misses our bar of 5%. HSE06's gap of amorphous InGaZnO₄ is 21% under measured ones, and DD-PBE0's and HISS's are 8 to 9% over."}], "members": [{"member": "In₂O₃, in cells of 150 atoms, cooled at 30 K/ps", "note": "6 cells have it, and the standard error is about 0.11. In 6 of those cells it rests on a trap that is shallow in r²SCAN, and half or more of such forms ionised in a larger cell of an In–Ga–Zn oxide.", "r²SCAN": 1.33, "HSE06": 1.19, "DD-PBE0": 0.93, "HISS": 0.85, "HSE06, relaxed": 1.13}, {"member": "In:W = 14:1, in cells of 156 atoms, cooled at 30 K/ps", "note": "6 cells have it, and the standard error is about 0.07. In 4 of those cells it rests on a trap that is shallow in r²SCAN, and half or more of such forms ionised in a larger cell of an In–Ga–Zn oxide.", "r²SCAN": 0.99, "HSE06": 0.86, "DD-PBE0": 0.58, "HISS": 0.57, "HSE06, relaxed": 0.8}, {"member": "In:W = 5:1, in cells of 165 atoms, cooled at 30 K/ps", "note": "6 cells have it, and the standard error is about 0.05.", "r²SCAN": 0.4, "HSE06": 0.25, "DD-PBE0": -0.1, "HISS": 0.01, "HSE06, relaxed": 0.2}], "agreement": {"margin": 0.16, "all methods": {"on_each_member's_sign": {"agree": 2, "disagree": 0, "too_close_to_tell": 1}, "on_each_pair's_order": {"agree": 3, "disagree": 0}}, "HSE06 against r²SCAN": {"on_each_member's_sign": {"agree": 3, "disagree": 0}, "on_each_pair's_order": {"agree": 3, "disagree": 0}, "mean_difference": -0.14, "mean_absolute_difference_as_percent_of_the_mean_size": 15.4, "mean_absolute_difference_in_changes_between_members_as_percent_of_their_mean_size": 2.2}, "DD-PBE0 against r²SCAN": {"on_each_member's_sign": {"agree": 2, "disagree": 0, "too_close_to_tell": 1}, "on_each_pair's_order": {"agree": 3, "disagree": 0}, "mean_difference": -0.437, "mean_absolute_difference_as_percent_of_the_mean_size": 48.2, "mean_absolute_difference_in_changes_between_members_as_percent_of_their_mean_size": 10.8}, "HISS against r²SCAN": {"on_each_member's_sign": {"agree": 2, "disagree": 0, "too_close_to_tell": 1}, "on_each_pair's_order": {"agree": 3, "disagree": 0}, "mean_difference": -0.43, "mean_absolute_difference_as_percent_of_the_mean_size": 47.4, "mean_absolute_difference_in_changes_between_members_as_percent_of_their_mean_size": 9.7}, "HSE06, relaxed against r²SCAN": {"on_each_member's_sign": {"agree": 3, "disagree": 0}, "on_each_pair's_order": {"agree": 3, "disagree": 0}, "mean_difference": -0.197, "mean_absolute_difference_as_percent_of_the_mean_size": 21.7, "mean_absolute_difference_in_changes_between_members_as_percent_of_their_mean_size": 1.1}}}, {"quantity": "the mean over cells of a cell's lowest formation energy at charge +1, with the Fermi level at the conduction edge, in eV", "methods_and_checks": [{"for": ["In₂O₃, in cells of 150 atoms, cooled at 30 K/ps"], "about": "Plane-wave PAW DFT, in periodic amorphous cells of 52 to 72 metal atoms that a learned potential quenched and r²SCAN relaxed. r²SCAN found the structures, and the hybrids are single points there. DD-PBE0 has 1/ε∞ of exact exchange, and HISS is a double range-separated hybrid. \"HSE06, relaxed\" is no single point, but has each structure converged again in HSE06. The hybrids ran only at each cell's weightiest sites and saddles, of which there are mostly 10 to 25. The film wasn't annealed about the proton. At −1, H may be H⁻ on metal, or a hydroxyl beside two electrons that metals trap, which in In–Ga–Zn oxides is usually the lower. The methods share their cells, so they can agree on a difference that is only the cells' scatter, and the margin is only about one standard error of a difference. A formation energy has the Fermi level at the same method's conduction edge, with the atoms at rest, counts O from ½O₂ and H from ½H₂, and has Kumagai and Oba's correction for a charge's images, as the mean over the cell's converged structures at that charge. The level is the Fermi level at which the lowest forms that were found at the two charges tie, wherever they lie in the cell. It's counted from that edge, so one in the gap is negative. Nothing that this method gives for defects in this film has been checked against measurements. Against six measured amorphous oxides with Sn or Mg, HSE06's gaps were on average 31% too narrow, and HISS's and DD-PBE0's 12 and 15% off (root mean squares). What follows is of the same method in oxides of In, Ga and Zn alone. We found no measured thermodynamic level or formation energy of this defect in an amorphous film, so those and their trends with composition are unchecked. r²SCAN and HSE06 make H a shallow donor in crystalline ZnO, In₂O₃ and β-Ga₂O₃, as H or muonium is observed to be, while DD-PBE0 and HISS put its (+1/−1) level 0.3 eV under β-Ga₂O₃'s conduction edge. In dense amorphous InGaZnO₄ each method makes the lowest H⁺ stabler than the lowest H⁻ up to the conduction edge, in all eight cells, and in HSE06 no neutral atom was stable at any of 58 sites, as measured carriers and muons imply. A hydroxyl beside two trapped electrons, which was searched after that check, is stabler than the cell's lowest H⁺ at the edge in one of them in DD-PBE0 and HISS, and in none in r²SCAN or HSE06. With no bar set, H⁻'s filled level there (at the 50 or so sites where it stood out from the valence band) was on average 27% shallower in HSE06 than a measured state that grows with H but may be OH's, and 3 to 6% deeper in HISS and DD-PBE0. Five of hydrogen's harmonic wavenumbers in crystalline ZnO and In₂O₃ were 5.3% from measured ones in r²SCAN (root mean square, with the stretches' anharmonicity taken out), which just misses our bar of 5%. HSE06's gap of amorphous InGaZnO₄ is 21% under measured ones, and DD-PBE0's and HISS's are 8 to 9% over."}, {"for": ["In:W = 14:1, in cells of 156 atoms, cooled at 30 K/ps", "In:W = 5:1, in cells of 165 atoms, cooled at 30 K/ps"], "about": "Plane-wave PAW DFT, in periodic amorphous cells of 52 to 72 metal atoms that a learned potential quenched and r²SCAN relaxed. r²SCAN found the structures, and the hybrids are single points there. DD-PBE0 has 1/ε∞ of exact exchange, and HISS is a double range-separated hybrid. \"HSE06, relaxed\" is no single point, but has each structure converged again in HSE06. The hybrids ran only at each cell's weightiest sites and saddles, of which there are mostly 10 to 25. The film wasn't annealed about the proton. At −1, H may be H⁻ on metal, or a hydroxyl beside two electrons that metals trap, which in In–Ga–Zn oxides is usually the lower. No search was made for single electrons on one or two W ions, which r²SCAN may not hold. The methods share their cells, so they can agree on a difference that is only the cells' scatter, and the margin is only about one standard error of a difference. A formation energy has the Fermi level at the same method's conduction edge, with the atoms at rest, counts O from ½O₂ and H from ½H₂, and has Kumagai and Oba's correction for a charge's images, as the mean over the cell's converged structures at that charge. The level is the Fermi level at which the lowest forms that were found at the two charges tie, wherever they lie in the cell. It's counted from that edge, so one in the gap is negative. Nothing that this method gives for defects in this film has been checked against measurements. Against six measured amorphous oxides with Sn or Mg, HSE06's gaps were on average 31% too narrow, and HISS's and DD-PBE0's 12 and 15% off (root mean squares). What follows is of the same method in oxides of In, Ga and Zn alone. We found no measured thermodynamic level or formation energy of this defect in an amorphous film, so those and their trends with composition are unchecked. r²SCAN and HSE06 make H a shallow donor in crystalline ZnO, In₂O₃ and β-Ga₂O₃, as H or muonium is observed to be, while DD-PBE0 and HISS put its (+1/−1) level 0.3 eV under β-Ga₂O₃'s conduction edge. In dense amorphous InGaZnO₄ each method makes the lowest H⁺ stabler than the lowest H⁻ up to the conduction edge, in all eight cells, and in HSE06 no neutral atom was stable at any of 58 sites, as measured carriers and muons imply. A hydroxyl beside two trapped electrons, which was searched after that check, is stabler than the cell's lowest H⁺ at the edge in one of them in DD-PBE0 and HISS, and in none in r²SCAN or HSE06. With no bar set, H⁻'s filled level there (at the 50 or so sites where it stood out from the valence band) was on average 27% shallower in HSE06 than a measured state that grows with H but may be OH's, and 3 to 6% deeper in HISS and DD-PBE0. Five of hydrogen's harmonic wavenumbers in crystalline ZnO and In₂O₃ were 5.3% from measured ones in r²SCAN (root mean square, with the stretches' anharmonicity taken out), which just misses our bar of 5%. HSE06's gap of amorphous InGaZnO₄ is 21% under measured ones, and DD-PBE0's and HISS's are 8 to 9% over."}], "members": [{"member": "In₂O₃, in cells of 150 atoms, cooled at 30 K/ps", "note": "6 cells have it, and the standard error is about 0.04.", "r²SCAN": -1.79, "HSE06": -1.73, "DD-PBE0": -1.47, "HISS": -1.43, "HSE06, relaxed": -1.69}, {"member": "In:W = 14:1, in cells of 156 atoms, cooled at 30 K/ps", "note": "6 cells have it, and the standard error is about 0.07.", "r²SCAN": -1.57, "HSE06": -1.47, "DD-PBE0": -1.2, "HISS": -1.22, "HSE06, relaxed": -1.42}, {"member": "In:W = 5:1, in cells of 165 atoms, cooled at 30 K/ps", "note": "6 cells have it, and the standard error is about 0.06.", "r²SCAN": -1.05, "HSE06": -0.93, "DD-PBE0": -0.58, "HISS": -0.67, "HSE06, relaxed": -0.89}], "agreement": {"margin": 0.1, "all methods": {"on_each_member's_sign": {"agree": 3, "disagree": 0}, "on_each_pair's_order": {"agree": 3, "disagree": 0}}, "HSE06 against r²SCAN": {"on_each_member's_sign": {"agree": 3, "disagree": 0}, "on_each_pair's_order": {"agree": 3, "disagree": 0}, "mean_difference": 0.0933, "mean_absolute_difference_as_percent_of_the_mean_size": 6.3, "mean_absolute_difference_in_changes_between_members_as_percent_of_their_mean_size": 8.1}, "DD-PBE0 against r²SCAN": {"on_each_member's_sign": {"agree": 3, "disagree": 0}, "on_each_pair's_order": {"agree": 3, "disagree": 0}, "mean_difference": 0.387, "mean_absolute_difference_as_percent_of_the_mean_size": 26.3, "mean_absolute_difference_in_changes_between_members_as_percent_of_their_mean_size": 20.3}, "HISS against r²SCAN": {"on_each_member's_sign": {"agree": 3, "disagree": 0}, "on_each_pair's_order": {"agree": 3, "disagree": 0}, "mean_difference": 0.363, "mean_absolute_difference_as_percent_of_the_mean_size": 24.7, "mean_absolute_difference_in_changes_between_members_as_percent_of_their_mean_size": 4.1}, "HSE06, relaxed against r²SCAN": {"on_each_member's_sign": {"agree": 3, "disagree": 0}, "on_each_pair's_order": {"agree": 3, "disagree": 0}, "mean_difference": 0.137, "mean_absolute_difference_as_percent_of_the_mean_size": 9.3, "mean_absolute_difference_in_changes_between_members_as_percent_of_their_mean_size": 8.1}}}, {"quantity": "the mean over cells of a cell's lowest formation energy at charge −1 as H⁻, with the Fermi level at the conduction edge, in eV", "methods_and_checks": [{"for": ["In₂O₃, in cells of 150 atoms, cooled at 30 K/ps"], "about": "Plane-wave PAW DFT, in periodic amorphous cells of 52 to 72 metal atoms that a learned potential quenched and r²SCAN relaxed. r²SCAN found the structures, and the hybrids are single points there. DD-PBE0 has 1/ε∞ of exact exchange, and HISS is a double range-separated hybrid. \"HSE06, relaxed\" is no single point, but has each structure converged again in HSE06. The hybrids ran only at each cell's weightiest sites and saddles, of which there are mostly 10 to 25. The film wasn't annealed about the proton. At −1, H may be H⁻ on metal, or a hydroxyl beside two electrons that metals trap, which in In–Ga–Zn oxides is usually the lower. The methods share their cells, so they can agree on a difference that is only the cells' scatter, and the margin is only about one standard error of a difference. A formation energy has the Fermi level at the same method's conduction edge, with the atoms at rest, counts O from ½O₂ and H from ½H₂, and has Kumagai and Oba's correction for a charge's images, as the mean over the cell's converged structures at that charge. The level is the Fermi level at which the lowest forms that were found at the two charges tie, wherever they lie in the cell. It's counted from that edge, so one in the gap is negative. Nothing that this method gives for defects in this film has been checked against measurements. Against six measured amorphous oxides with Sn or Mg, HSE06's gaps were on average 31% too narrow, and HISS's and DD-PBE0's 12 and 15% off (root mean squares). What follows is of the same method in oxides of In, Ga and Zn alone. We found no measured thermodynamic level or formation energy of this defect in an amorphous film, so those and their trends with composition are unchecked. r²SCAN and HSE06 make H a shallow donor in crystalline ZnO, In₂O₃ and β-Ga₂O₃, as H or muonium is observed to be, while DD-PBE0 and HISS put its (+1/−1) level 0.3 eV under β-Ga₂O₃'s conduction edge. In dense amorphous InGaZnO₄ each method makes the lowest H⁺ stabler than the lowest H⁻ up to the conduction edge, in all eight cells, and in HSE06 no neutral atom was stable at any of 58 sites, as measured carriers and muons imply. A hydroxyl beside two trapped electrons, which was searched after that check, is stabler than the cell's lowest H⁺ at the edge in one of them in DD-PBE0 and HISS, and in none in r²SCAN or HSE06. With no bar set, H⁻'s filled level there (at the 50 or so sites where it stood out from the valence band) was on average 27% shallower in HSE06 than a measured state that grows with H but may be OH's, and 3 to 6% deeper in HISS and DD-PBE0. Five of hydrogen's harmonic wavenumbers in crystalline ZnO and In₂O₃ were 5.3% from measured ones in r²SCAN (root mean square, with the stretches' anharmonicity taken out), which just misses our bar of 5%. HSE06's gap of amorphous InGaZnO₄ is 21% under measured ones, and DD-PBE0's and HISS's are 8 to 9% over."}, {"for": ["In:W = 14:1, in cells of 156 atoms, cooled at 30 K/ps", "In:W = 5:1, in cells of 165 atoms, cooled at 30 K/ps"], "about": "Plane-wave PAW DFT, in periodic amorphous cells of 52 to 72 metal atoms that a learned potential quenched and r²SCAN relaxed. r²SCAN found the structures, and the hybrids are single points there. DD-PBE0 has 1/ε∞ of exact exchange, and HISS is a double range-separated hybrid. \"HSE06, relaxed\" is no single point, but has each structure converged again in HSE06. The hybrids ran only at each cell's weightiest sites and saddles, of which there are mostly 10 to 25. The film wasn't annealed about the proton. At −1, H may be H⁻ on metal, or a hydroxyl beside two electrons that metals trap, which in In–Ga–Zn oxides is usually the lower. No search was made for single electrons on one or two W ions, which r²SCAN may not hold. The methods share their cells, so they can agree on a difference that is only the cells' scatter, and the margin is only about one standard error of a difference. A formation energy has the Fermi level at the same method's conduction edge, with the atoms at rest, counts O from ½O₂ and H from ½H₂, and has Kumagai and Oba's correction for a charge's images, as the mean over the cell's converged structures at that charge. The level is the Fermi level at which the lowest forms that were found at the two charges tie, wherever they lie in the cell. It's counted from that edge, so one in the gap is negative. Nothing that this method gives for defects in this film has been checked against measurements. Against six measured amorphous oxides with Sn or Mg, HSE06's gaps were on average 31% too narrow, and HISS's and DD-PBE0's 12 and 15% off (root mean squares). What follows is of the same method in oxides of In, Ga and Zn alone. We found no measured thermodynamic level or formation energy of this defect in an amorphous film, so those and their trends with composition are unchecked. r²SCAN and HSE06 make H a shallow donor in crystalline ZnO, In₂O₃ and β-Ga₂O₃, as H or muonium is observed to be, while DD-PBE0 and HISS put its (+1/−1) level 0.3 eV under β-Ga₂O₃'s conduction edge. In dense amorphous InGaZnO₄ each method makes the lowest H⁺ stabler than the lowest H⁻ up to the conduction edge, in all eight cells, and in HSE06 no neutral atom was stable at any of 58 sites, as measured carriers and muons imply. A hydroxyl beside two trapped electrons, which was searched after that check, is stabler than the cell's lowest H⁺ at the edge in one of them in DD-PBE0 and HISS, and in none in r²SCAN or HSE06. With no bar set, H⁻'s filled level there (at the 50 or so sites where it stood out from the valence band) was on average 27% shallower in HSE06 than a measured state that grows with H but may be OH's, and 3 to 6% deeper in HISS and DD-PBE0. Five of hydrogen's harmonic wavenumbers in crystalline ZnO and In₂O₃ were 5.3% from measured ones in r²SCAN (root mean square, with the stretches' anharmonicity taken out), which just misses our bar of 5%. HSE06's gap of amorphous InGaZnO₄ is 21% under measured ones, and DD-PBE0's and HISS's are 8 to 9% over."}], "members": [{"member": "In₂O₃, in cells of 150 atoms, cooled at 30 K/ps", "note": "6 cells have it, and the standard error is about 0.10.", "r²SCAN": 1.42, "HSE06": 1.31, "DD-PBE0": 1.05, "HISS": 0.83, "HSE06, relaxed": 1.26}, {"member": "In:W = 14:1, in cells of 156 atoms, cooled at 30 K/ps", "note": "6 cells have it, and the standard error is about 0.08.", "r²SCAN": 1.05, "HSE06": 0.93, "DD-PBE0": 0.65, "HISS": 0.48, "HSE06, relaxed": 0.87}, {"member": "In:W = 5:1, in cells of 165 atoms, cooled at 30 K/ps", "note": "6 cells have it, and the standard error is about 0.02.", "r²SCAN": 0.57, "HSE06": 0.42, "DD-PBE0": 0.06, "HISS": 0.05, "HSE06, relaxed": 0.39}], "agreement": {"margin": 0.14, "all methods": {"on_each_member's_sign": {"agree": 2, "disagree": 0, "too_close_to_tell": 1}, "on_each_pair's_order": {"agree": 3, "disagree": 0}}, "HSE06 against r²SCAN": {"on_each_member's_sign": {"agree": 3, "disagree": 0}, "on_each_pair's_order": {"agree": 3, "disagree": 0}, "mean_difference": -0.127, "mean_absolute_difference_as_percent_of_the_mean_size": 12.5, "mean_absolute_difference_in_changes_between_members_as_percent_of_their_mean_size": 4.7}, "DD-PBE0 against r²SCAN": {"on_each_member's_sign": {"agree": 2, "disagree": 0, "too_close_to_tell": 1}, "on_each_pair's_order": {"agree": 3, "disagree": 0}, "mean_difference": -0.427, "mean_absolute_difference_as_percent_of_the_mean_size": 42.1, "mean_absolute_difference_in_changes_between_members_as_percent_of_their_mean_size": 16.5}, "HISS against r²SCAN": {"on_each_member's_sign": {"agree": 2, "disagree": 0, "too_close_to_tell": 1}, "on_each_pair's_order": {"agree": 3, "disagree": 0}, "mean_difference": -0.56, "mean_absolute_difference_as_percent_of_the_mean_size": 55.3, "mean_absolute_difference_in_changes_between_members_as_percent_of_their_mean_size": 8.2}, "HSE06, relaxed against r²SCAN": {"on_each_member's_sign": {"agree": 3, "disagree": 0}, "on_each_pair's_order": {"agree": 3, "disagree": 0}, "mean_difference": -0.173, "mean_absolute_difference_as_percent_of_the_mean_size": 17.1, "mean_absolute_difference_in_changes_between_members_as_percent_of_their_mean_size": 2.4}}}, {"quantity": "the mean over cells of the long-range barrier at charge +1, in eV", "methods_and_checks": [{"for": ["In₂O₃, in cells of 150 atoms, cooled at 30 K/ps"], "about": "Plane-wave PAW DFT, in periodic amorphous cells of 52 to 72 metal atoms that a learned potential quenched and r²SCAN relaxed. r²SCAN found the structures, and the hybrids are single points there. DD-PBE0 has 1/ε∞ of exact exchange, and HISS is a double range-separated hybrid. \"HSE06, relaxed\" is no single point, but has each structure converged again in HSE06. The hybrids ran only at each cell's weightiest sites and saddles, of which there are mostly 10 to 25. The film wasn't annealed about the proton. At −1, H may be H⁻ on metal, or a hydroxyl beside two electrons that metals trap, which in In–Ga–Zn oxides is usually the lower. The methods share their cells, so they can agree on a difference that is only the cells' scatter, and the margin is only about one standard error of a difference. D is the diffusivity of one defect of charge +1 on a cell's network of hops, and the barrier is that of the lowest way across it. D at the edge is for the Fermi level at the conduction edge, if the proton freely becomes the cell's lowest hydride or, where that was searched, its lowest hydroxyl beside two trapped electrons, which are assumed not to move. It counts H's own three modes in each. A hydride can in fact hop, which may raise it by several decades where the (+1/−1) level is in the gap, while a lower form at −1 would lower it. Nothing that this method gives for defects in this film has been checked against measurements. Against six measured amorphous oxides with Sn or Mg, HSE06's gaps were on average 31% too narrow, and HISS's and DD-PBE0's 12 and 15% off (root mean squares). What follows is of the same method in oxides of In, Ga and Zn alone. For H⁺ in crystalline In₂O₃, HSE06's diffusivity at 450 °C was 6 times the measured one, within our bar of 30 times, but its activation energy was 44% (0.21 eV) too high, which misses our bar of 25%. In amorphous InGaZnO₄, HSE06's diffusivity (a geometric mean of eight cells) was off from four measured ones by a factor of 12 (from the logarithms' root mean square), within the bar of 30, being about 12 times too low at 100 °C and 19 times too high at 400. Its activation energy was 54% (0.44 eV) over the slope through those four, which misses the bar of 25%, and the other methods' were 46 to 68% over. The search was widened after the first comparison, in which HSE06 had a factor of 14 and 61%. The four are from one study, by way of a later paper's figure, of films rich in H whose ratio we took to be 1:1:1, and don't lie on one line: deuterium's slope up to 200 °C is 0.89 eV, and H's from 300 °C is 1.29. In crystalline ZnO, where we set no bar as measured slopes disagree, HSE06's diffusivity at 300 °C was about 85 times two measured ones, which traps may lower. Models of films' anneals and transistors' drift that were built on like calculations have missed their tests against measurements."}, {"for": ["In:W = 14:1, in cells of 156 atoms, cooled at 30 K/ps", "In:W = 5:1, in cells of 165 atoms, cooled at 30 K/ps"], "about": "Plane-wave PAW DFT, in periodic amorphous cells of 52 to 72 metal atoms that a learned potential quenched and r²SCAN relaxed. r²SCAN found the structures, and the hybrids are single points there. DD-PBE0 has 1/ε∞ of exact exchange, and HISS is a double range-separated hybrid. \"HSE06, relaxed\" is no single point, but has each structure converged again in HSE06. The hybrids ran only at each cell's weightiest sites and saddles, of which there are mostly 10 to 25. The film wasn't annealed about the proton. At −1, H may be H⁻ on metal, or a hydroxyl beside two electrons that metals trap, which in In–Ga–Zn oxides is usually the lower. No search was made for single electrons on one or two W ions, which r²SCAN may not hold. The methods share their cells, so they can agree on a difference that is only the cells' scatter, and the margin is only about one standard error of a difference. D is the diffusivity of one defect of charge +1 on a cell's network of hops, and the barrier is that of the lowest way across it. D at the edge is for the Fermi level at the conduction edge, if the proton freely becomes the cell's lowest hydride or, where that was searched, its lowest hydroxyl beside two trapped electrons, which are assumed not to move. It counts H's own three modes in each. A hydride can in fact hop, which may raise it by several decades where the (+1/−1) level is in the gap, while a lower form at −1 would lower it. Nothing that this method gives for defects in this film has been checked against measurements. Against six measured amorphous oxides with Sn or Mg, HSE06's gaps were on average 31% too narrow, and HISS's and DD-PBE0's 12 and 15% off (root mean squares). What follows is of the same method in oxides of In, Ga and Zn alone. For H⁺ in crystalline In₂O₃, HSE06's diffusivity at 450 °C was 6 times the measured one, within our bar of 30 times, but its activation energy was 44% (0.21 eV) too high, which misses our bar of 25%. In amorphous InGaZnO₄, HSE06's diffusivity (a geometric mean of eight cells) was off from four measured ones by a factor of 12 (from the logarithms' root mean square), within the bar of 30, being about 12 times too low at 100 °C and 19 times too high at 400. Its activation energy was 54% (0.44 eV) over the slope through those four, which misses the bar of 25%, and the other methods' were 46 to 68% over. The search was widened after the first comparison, in which HSE06 had a factor of 14 and 61%. The four are from one study, by way of a later paper's figure, of films rich in H whose ratio we took to be 1:1:1, and don't lie on one line: deuterium's slope up to 200 °C is 0.89 eV, and H's from 300 °C is 1.29. In crystalline ZnO, where we set no bar as measured slopes disagree, HSE06's diffusivity at 300 °C was about 85 times two measured ones, which traps may lower. Models of films' anneals and transistors' drift that were built on like calculations have missed their tests against measurements."}], "members": [{"member": "In₂O₃, in cells of 150 atoms, cooled at 30 K/ps", "note": "6 cells have it, and the standard error is about 0.04.", "r²SCAN": 1.33, "HSE06": 1.36, "DD-PBE0": 1.35, "HISS": 1.4, "HSE06, relaxed": 1.35}, {"member": "In:W = 14:1, in cells of 156 atoms, cooled at 30 K/ps", "note": "6 cells have it, and the standard error is about 0.07.", "r²SCAN": 1.32, "HSE06": 1.32, "DD-PBE0": 1.32, "HISS": 1.44, "HSE06, relaxed": 1.31}, {"member": "In:W = 5:1, in cells of 165 atoms, cooled at 30 K/ps", "note": "6 cells have it, and the standard error is about 0.09.", "r²SCAN": 1.35, "HSE06": 1.39, "DD-PBE0": 1.4, "HISS": 1.5, "HSE06, relaxed": 1.39}], "agreement": {"margin": 0.13, "all methods": {"on_each_member's_sign": {"agree": 3, "disagree": 0}, "on_each_pair's_order": {"agree": 0, "disagree": 0, "too_close_to_tell": 3}}, "HSE06 against r²SCAN": {"on_each_member's_sign": {"agree": 3, "disagree": 0}, "on_each_pair's_order": {"agree": 0, "disagree": 0, "too_close_to_tell": 3}, "mean_difference": 0.0233, "mean_absolute_difference_as_percent_of_the_mean_size": 1.7, "mean_absolute_difference_in_changes_between_members_as_percent_of_their_mean_size": null}, "DD-PBE0 against r²SCAN": {"on_each_member's_sign": {"agree": 3, "disagree": 0}, "on_each_pair's_order": {"agree": 0, "disagree": 0, "too_close_to_tell": 3}, "mean_difference": 0.0233, "mean_absolute_difference_as_percent_of_the_mean_size": 1.7, "mean_absolute_difference_in_changes_between_members_as_percent_of_their_mean_size": null}, "HISS against r²SCAN": {"on_each_member's_sign": {"agree": 3, "disagree": 0}, "on_each_pair's_order": {"agree": 0, "disagree": 0, "too_close_to_tell": 3}, "mean_difference": 0.113, "mean_absolute_difference_as_percent_of_the_mean_size": 8.5, "mean_absolute_difference_in_changes_between_members_as_percent_of_their_mean_size": null}, "HSE06, relaxed against r²SCAN": {"on_each_member's_sign": {"agree": 3, "disagree": 0}, "on_each_pair's_order": {"agree": 0, "disagree": 0, "too_close_to_tell": 3}, "mean_difference": 0.0167, "mean_absolute_difference_as_percent_of_the_mean_size": 1.7, "mean_absolute_difference_in_changes_between_members_as_percent_of_their_mean_size": null}}}, {"quantity": "the mean over cells of the formation energy at charge +1 at the top of the lowest way of hops across a cell, with the Fermi level at the conduction edge, in eV", "methods_and_checks": [{"for": ["In₂O₃, in cells of 150 atoms, cooled at 30 K/ps"], "about": "Plane-wave PAW DFT, in periodic amorphous cells of 52 to 72 metal atoms that a learned potential quenched and r²SCAN relaxed. r²SCAN found the structures, and the hybrids are single points there. DD-PBE0 has 1/ε∞ of exact exchange, and HISS is a double range-separated hybrid. \"HSE06, relaxed\" is no single point, but has each structure converged again in HSE06. The hybrids ran only at each cell's weightiest sites and saddles, of which there are mostly 10 to 25. The film wasn't annealed about the proton. At −1, H may be H⁻ on metal, or a hydroxyl beside two electrons that metals trap, which in In–Ga–Zn oxides is usually the lower. The methods share their cells, so they can agree on a difference that is only the cells' scatter, and the margin is only about one standard error of a difference. A formation energy has the Fermi level at the same method's conduction edge, with the atoms at rest, counts O from ½O₂ and H from ½H₂, and has Kumagai and Oba's correction for a charge's images, as the mean over the cell's converged structures at that charge. The level is the Fermi level at which the lowest forms that were found at the two charges tie, wherever they lie in the cell. It's counted from that edge, so one in the gap is negative. Nothing that this method gives for defects in this film has been checked against measurements. Against six measured amorphous oxides with Sn or Mg, HSE06's gaps were on average 31% too narrow, and HISS's and DD-PBE0's 12 and 15% off (root mean squares). What follows is of the same method in oxides of In, Ga and Zn alone. For H⁺ in crystalline In₂O₃, HSE06's diffusivity at 450 °C was 6 times the measured one, within our bar of 30 times, but its activation energy was 44% (0.21 eV) too high, which misses our bar of 25%. In amorphous InGaZnO₄, HSE06's diffusivity (a geometric mean of eight cells) was off from four measured ones by a factor of 12 (from the logarithms' root mean square), within the bar of 30, being about 12 times too low at 100 °C and 19 times too high at 400. Its activation energy was 54% (0.44 eV) over the slope through those four, which misses the bar of 25%, and the other methods' were 46 to 68% over. The search was widened after the first comparison, in which HSE06 had a factor of 14 and 61%. The four are from one study, by way of a later paper's figure, of films rich in H whose ratio we took to be 1:1:1, and don't lie on one line: deuterium's slope up to 200 °C is 0.89 eV, and H's from 300 °C is 1.29. In crystalline ZnO, where we set no bar as measured slopes disagree, HSE06's diffusivity at 300 °C was about 85 times two measured ones, which traps may lower. Models of films' anneals and transistors' drift that were built on like calculations have missed their tests against measurements."}, {"for": ["In:W = 14:1, in cells of 156 atoms, cooled at 30 K/ps", "In:W = 5:1, in cells of 165 atoms, cooled at 30 K/ps"], "about": "Plane-wave PAW DFT, in periodic amorphous cells of 52 to 72 metal atoms that a learned potential quenched and r²SCAN relaxed. r²SCAN found the structures, and the hybrids are single points there. DD-PBE0 has 1/ε∞ of exact exchange, and HISS is a double range-separated hybrid. \"HSE06, relaxed\" is no single point, but has each structure converged again in HSE06. The hybrids ran only at each cell's weightiest sites and saddles, of which there are mostly 10 to 25. The film wasn't annealed about the proton. At −1, H may be H⁻ on metal, or a hydroxyl beside two electrons that metals trap, which in In–Ga–Zn oxides is usually the lower. No search was made for single electrons on one or two W ions, which r²SCAN may not hold. The methods share their cells, so they can agree on a difference that is only the cells' scatter, and the margin is only about one standard error of a difference. A formation energy has the Fermi level at the same method's conduction edge, with the atoms at rest, counts O from ½O₂ and H from ½H₂, and has Kumagai and Oba's correction for a charge's images, as the mean over the cell's converged structures at that charge. The level is the Fermi level at which the lowest forms that were found at the two charges tie, wherever they lie in the cell. It's counted from that edge, so one in the gap is negative. Nothing that this method gives for defects in this film has been checked against measurements. Against six measured amorphous oxides with Sn or Mg, HSE06's gaps were on average 31% too narrow, and HISS's and DD-PBE0's 12 and 15% off (root mean squares). What follows is of the same method in oxides of In, Ga and Zn alone. For H⁺ in crystalline In₂O₃, HSE06's diffusivity at 450 °C was 6 times the measured one, within our bar of 30 times, but its activation energy was 44% (0.21 eV) too high, which misses our bar of 25%. In amorphous InGaZnO₄, HSE06's diffusivity (a geometric mean of eight cells) was off from four measured ones by a factor of 12 (from the logarithms' root mean square), within the bar of 30, being about 12 times too low at 100 °C and 19 times too high at 400. Its activation energy was 54% (0.44 eV) over the slope through those four, which misses the bar of 25%, and the other methods' were 46 to 68% over. The search was widened after the first comparison, in which HSE06 had a factor of 14 and 61%. The four are from one study, by way of a later paper's figure, of films rich in H whose ratio we took to be 1:1:1, and don't lie on one line: deuterium's slope up to 200 °C is 0.89 eV, and H's from 300 °C is 1.29. In crystalline ZnO, where we set no bar as measured slopes disagree, HSE06's diffusivity at 300 °C was about 85 times two measured ones, which traps may lower. Models of films' anneals and transistors' drift that were built on like calculations have missed their tests against measurements."}], "members": [{"member": "In₂O₃, in cells of 150 atoms, cooled at 30 K/ps", "note": "6 cells have it, and the standard error is about 0.03.", "r²SCAN": -0.46, "HSE06": -0.38, "DD-PBE0": -0.12, "HISS": -0.03, "HSE06, relaxed": -0.34}, {"member": "In:W = 14:1, in cells of 156 atoms, cooled at 30 K/ps", "note": "6 cells have it, and the standard error is about 0.04.", "r²SCAN": -0.25, "HSE06": -0.16, "DD-PBE0": 0.12, "HISS": 0.21, "HSE06, relaxed": -0.11}, {"member": "In:W = 5:1, in cells of 165 atoms, cooled at 30 K/ps", "note": "6 cells have it, and the standard error is about 0.05.", "r²SCAN": 0.3, "HSE06": 0.46, "DD-PBE0": 0.82, "HISS": 0.83, "HSE06, relaxed": 0.5}], "agreement": {"margin": 0.07, "all methods": {"on_each_member's_sign": {"agree": 1, "disagree": 1, "too_close_to_tell": 1}, "on_each_pair's_order": {"agree": 3, "disagree": 0}}, "HSE06 against r²SCAN": {"on_each_member's_sign": {"agree": 3, "disagree": 0}, "on_each_pair's_order": {"agree": 3, "disagree": 0}, "mean_difference": 0.11, "mean_absolute_difference_as_percent_of_the_mean_size": 32.7, "mean_absolute_difference_in_changes_between_members_as_percent_of_their_mean_size": 10.5}, "DD-PBE0 against r²SCAN": {"on_each_member's_sign": {"agree": 2, "disagree": 1}, "on_each_pair's_order": {"agree": 3, "disagree": 0}, "mean_difference": 0.41, "mean_absolute_difference_as_percent_of_the_mean_size": 121.8, "mean_absolute_difference_in_changes_between_members_as_percent_of_their_mean_size": 23.7}, "HISS against r²SCAN": {"on_each_member's_sign": {"agree": 1, "disagree": 1, "too_close_to_tell": 1}, "on_each_pair's_order": {"agree": 3, "disagree": 0}, "mean_difference": 0.473, "mean_absolute_difference_as_percent_of_the_mean_size": 140.6, "mean_absolute_difference_in_changes_between_members_as_percent_of_their_mean_size": 13.2}, "HSE06, relaxed against r²SCAN": {"on_each_member's_sign": {"agree": 3, "disagree": 0}, "on_each_pair's_order": {"agree": 3, "disagree": 0}, "mean_difference": 0.153, "mean_absolute_difference_as_percent_of_the_mean_size": 45.5, "mean_absolute_difference_in_changes_between_members_as_percent_of_their_mean_size": 10.5}}}, {"quantity": "the mean over cells of log10 of D, in cm²/s, at 300 °C", "methods_and_checks": [{"for": ["In₂O₃, in cells of 150 atoms, cooled at 30 K/ps"], "about": "Plane-wave PAW DFT, in periodic amorphous cells of 52 to 72 metal atoms that a learned potential quenched and r²SCAN relaxed. r²SCAN found the structures, and the hybrids are single points there. DD-PBE0 has 1/ε∞ of exact exchange, and HISS is a double range-separated hybrid. \"HSE06, relaxed\" is no single point, but has each structure converged again in HSE06. The hybrids ran only at each cell's weightiest sites and saddles, of which there are mostly 10 to 25. The film wasn't annealed about the proton. At −1, H may be H⁻ on metal, or a hydroxyl beside two electrons that metals trap, which in In–Ga–Zn oxides is usually the lower. The methods share their cells, so they can agree on a difference that is only the cells' scatter, and the margin is only about one standard error of a difference. D is the diffusivity of one defect of charge +1 on a cell's network of hops, and the barrier is that of the lowest way across it. D at the edge is for the Fermi level at the conduction edge, if the proton freely becomes the cell's lowest hydride or, where that was searched, its lowest hydroxyl beside two trapped electrons, which are assumed not to move. It counts H's own three modes in each. A hydride can in fact hop, which may raise it by several decades where the (+1/−1) level is in the gap, while a lower form at −1 would lower it. Nothing that this method gives for defects in this film has been checked against measurements. Against six measured amorphous oxides with Sn or Mg, HSE06's gaps were on average 31% too narrow, and HISS's and DD-PBE0's 12 and 15% off (root mean squares). What follows is of the same method in oxides of In, Ga and Zn alone. For H⁺ in crystalline In₂O₃, HSE06's diffusivity at 450 °C was 6 times the measured one, within our bar of 30 times, but its activation energy was 44% (0.21 eV) too high, which misses our bar of 25%. In amorphous InGaZnO₄, HSE06's diffusivity (a geometric mean of eight cells) was off from four measured ones by a factor of 12 (from the logarithms' root mean square), within the bar of 30, being about 12 times too low at 100 °C and 19 times too high at 400. Its activation energy was 54% (0.44 eV) over the slope through those four, which misses the bar of 25%, and the other methods' were 46 to 68% over. The search was widened after the first comparison, in which HSE06 had a factor of 14 and 61%. The four are from one study, by way of a later paper's figure, of films rich in H whose ratio we took to be 1:1:1, and don't lie on one line: deuterium's slope up to 200 °C is 0.89 eV, and H's from 300 °C is 1.29. In crystalline ZnO, where we set no bar as measured slopes disagree, HSE06's diffusivity at 300 °C was about 85 times two measured ones, which traps may lower. Models of films' anneals and transistors' drift that were built on like calculations have missed their tests against measurements."}, {"for": ["In:W = 14:1, in cells of 156 atoms, cooled at 30 K/ps", "In:W = 5:1, in cells of 165 atoms, cooled at 30 K/ps"], "about": "Plane-wave PAW DFT, in periodic amorphous cells of 52 to 72 metal atoms that a learned potential quenched and r²SCAN relaxed. r²SCAN found the structures, and the hybrids are single points there. DD-PBE0 has 1/ε∞ of exact exchange, and HISS is a double range-separated hybrid. \"HSE06, relaxed\" is no single point, but has each structure converged again in HSE06. The hybrids ran only at each cell's weightiest sites and saddles, of which there are mostly 10 to 25. The film wasn't annealed about the proton. At −1, H may be H⁻ on metal, or a hydroxyl beside two electrons that metals trap, which in In–Ga–Zn oxides is usually the lower. No search was made for single electrons on one or two W ions, which r²SCAN may not hold. The methods share their cells, so they can agree on a difference that is only the cells' scatter, and the margin is only about one standard error of a difference. D is the diffusivity of one defect of charge +1 on a cell's network of hops, and the barrier is that of the lowest way across it. D at the edge is for the Fermi level at the conduction edge, if the proton freely becomes the cell's lowest hydride or, where that was searched, its lowest hydroxyl beside two trapped electrons, which are assumed not to move. It counts H's own three modes in each. A hydride can in fact hop, which may raise it by several decades where the (+1/−1) level is in the gap, while a lower form at −1 would lower it. Nothing that this method gives for defects in this film has been checked against measurements. Against six measured amorphous oxides with Sn or Mg, HSE06's gaps were on average 31% too narrow, and HISS's and DD-PBE0's 12 and 15% off (root mean squares). What follows is of the same method in oxides of In, Ga and Zn alone. For H⁺ in crystalline In₂O₃, HSE06's diffusivity at 450 °C was 6 times the measured one, within our bar of 30 times, but its activation energy was 44% (0.21 eV) too high, which misses our bar of 25%. In amorphous InGaZnO₄, HSE06's diffusivity (a geometric mean of eight cells) was off from four measured ones by a factor of 12 (from the logarithms' root mean square), within the bar of 30, being about 12 times too low at 100 °C and 19 times too high at 400. Its activation energy was 54% (0.44 eV) over the slope through those four, which misses the bar of 25%, and the other methods' were 46 to 68% over. The search was widened after the first comparison, in which HSE06 had a factor of 14 and 61%. The four are from one study, by way of a later paper's figure, of films rich in H whose ratio we took to be 1:1:1, and don't lie on one line: deuterium's slope up to 200 °C is 0.89 eV, and H's from 300 °C is 1.29. In crystalline ZnO, where we set no bar as measured slopes disagree, HSE06's diffusivity at 300 °C was about 85 times two measured ones, which traps may lower. Models of films' anneals and transistors' drift that were built on like calculations have missed their tests against measurements."}], "members": [{"member": "In₂O₃, in cells of 150 atoms, cooled at 30 K/ps", "note": "6 cells have it, and the standard error is about 0.4.", "r²SCAN": -12.6, "HSE06": -12.5, "DD-PBE0": -12.5, "HISS": -12.9, "HSE06, relaxed": -12.3}, {"member": "In:W = 14:1, in cells of 156 atoms, cooled at 30 K/ps", "note": "6 cells have it, and the standard error is about 0.6.", "r²SCAN": -12.5, "HSE06": -12.4, "DD-PBE0": -12.5, "HISS": -13.3, "HSE06, relaxed": -12.4}, {"member": "In:W = 5:1, in cells of 165 atoms, cooled at 30 K/ps", "note": "6 cells have it, and the standard error is about 0.7.", "r²SCAN": -12.5, "HSE06": -12.7, "DD-PBE0": -12.8, "HISS": -13.6, "HSE06, relaxed": -12.6}], "agreement": {"margin": 0.99, "all methods": {"on_each_member's_sign": {"agree": 3, "disagree": 0}, "on_each_pair's_order": {"agree": 0, "disagree": 0, "too_close_to_tell": 3}}, "HSE06 against r²SCAN": {"on_each_member's_sign": {"agree": 3, "disagree": 0}, "on_each_pair's_order": {"agree": 0, "disagree": 0, "too_close_to_tell": 3}, "mean_difference": 0.0, "mean_absolute_difference_as_percent_of_the_mean_size": 1.1, "mean_absolute_difference_in_changes_between_members_as_percent_of_their_mean_size": null}, "DD-PBE0 against r²SCAN": {"on_each_member's_sign": {"agree": 3, "disagree": 0}, "on_each_pair's_order": {"agree": 0, "disagree": 0, "too_close_to_tell": 3}, "mean_difference": -0.0667, "mean_absolute_difference_as_percent_of_the_mean_size": 1.1, "mean_absolute_difference_in_changes_between_members_as_percent_of_their_mean_size": null}, "HISS against r²SCAN": {"on_each_member's_sign": {"agree": 3, "disagree": 0}, "on_each_pair's_order": {"agree": 0, "disagree": 0, "too_close_to_tell": 3}, "mean_difference": -0.733, "mean_absolute_difference_as_percent_of_the_mean_size": 5.9, "mean_absolute_difference_in_changes_between_members_as_percent_of_their_mean_size": null}, "HSE06, relaxed against r²SCAN": {"on_each_member's_sign": {"agree": 3, "disagree": 0}, "on_each_pair's_order": {"agree": 0, "disagree": 0, "too_close_to_tell": 3}, "mean_difference": 0.1, "mean_absolute_difference_as_percent_of_the_mean_size": 1.3, "mean_absolute_difference_in_changes_between_members_as_percent_of_their_mean_size": null}}}, {"quantity": "the mean over cells of log10 of D at the edge, in cm²/s, at 300 °C", "methods_and_checks": [{"for": ["In₂O₃, in cells of 150 atoms, cooled at 30 K/ps"], "about": "Plane-wave PAW DFT, in periodic amorphous cells of 52 to 72 metal atoms that a learned potential quenched and r²SCAN relaxed. r²SCAN found the structures, and the hybrids are single points there. DD-PBE0 has 1/ε∞ of exact exchange, and HISS is a double range-separated hybrid. \"HSE06, relaxed\" is no single point, but has each structure converged again in HSE06. The hybrids ran only at each cell's weightiest sites and saddles, of which there are mostly 10 to 25. The film wasn't annealed about the proton. At −1, H may be H⁻ on metal, or a hydroxyl beside two electrons that metals trap, which in In–Ga–Zn oxides is usually the lower. The methods share their cells, so they can agree on a difference that is only the cells' scatter, and the margin is only about one standard error of a difference. D is the diffusivity of one defect of charge +1 on a cell's network of hops, and the barrier is that of the lowest way across it. D at the edge is for the Fermi level at the conduction edge, if the proton freely becomes the cell's lowest hydride or, where that was searched, its lowest hydroxyl beside two trapped electrons, which are assumed not to move. It counts H's own three modes in each. A hydride can in fact hop, which may raise it by several decades where the (+1/−1) level is in the gap, while a lower form at −1 would lower it. Nothing that this method gives for defects in this film has been checked against measurements. Against six measured amorphous oxides with Sn or Mg, HSE06's gaps were on average 31% too narrow, and HISS's and DD-PBE0's 12 and 15% off (root mean squares). What follows is of the same method in oxides of In, Ga and Zn alone. For H⁺ in crystalline In₂O₃, HSE06's diffusivity at 450 °C was 6 times the measured one, within our bar of 30 times, but its activation energy was 44% (0.21 eV) too high, which misses our bar of 25%. In amorphous InGaZnO₄, HSE06's diffusivity (a geometric mean of eight cells) was off from four measured ones by a factor of 12 (from the logarithms' root mean square), within the bar of 30, being about 12 times too low at 100 °C and 19 times too high at 400. Its activation energy was 54% (0.44 eV) over the slope through those four, which misses the bar of 25%, and the other methods' were 46 to 68% over. The search was widened after the first comparison, in which HSE06 had a factor of 14 and 61%. The four are from one study, by way of a later paper's figure, of films rich in H whose ratio we took to be 1:1:1, and don't lie on one line: deuterium's slope up to 200 °C is 0.89 eV, and H's from 300 °C is 1.29. In crystalline ZnO, where we set no bar as measured slopes disagree, HSE06's diffusivity at 300 °C was about 85 times two measured ones, which traps may lower. Models of films' anneals and transistors' drift that were built on like calculations have missed their tests against measurements."}, {"for": ["In:W = 14:1, in cells of 156 atoms, cooled at 30 K/ps", "In:W = 5:1, in cells of 165 atoms, cooled at 30 K/ps"], "about": "Plane-wave PAW DFT, in periodic amorphous cells of 52 to 72 metal atoms that a learned potential quenched and r²SCAN relaxed. r²SCAN found the structures, and the hybrids are single points there. DD-PBE0 has 1/ε∞ of exact exchange, and HISS is a double range-separated hybrid. \"HSE06, relaxed\" is no single point, but has each structure converged again in HSE06. The hybrids ran only at each cell's weightiest sites and saddles, of which there are mostly 10 to 25. The film wasn't annealed about the proton. At −1, H may be H⁻ on metal, or a hydroxyl beside two electrons that metals trap, which in In–Ga–Zn oxides is usually the lower. No search was made for single electrons on one or two W ions, which r²SCAN may not hold. The methods share their cells, so they can agree on a difference that is only the cells' scatter, and the margin is only about one standard error of a difference. D is the diffusivity of one defect of charge +1 on a cell's network of hops, and the barrier is that of the lowest way across it. D at the edge is for the Fermi level at the conduction edge, if the proton freely becomes the cell's lowest hydride or, where that was searched, its lowest hydroxyl beside two trapped electrons, which are assumed not to move. It counts H's own three modes in each. A hydride can in fact hop, which may raise it by several decades where the (+1/−1) level is in the gap, while a lower form at −1 would lower it. Nothing that this method gives for defects in this film has been checked against measurements. Against six measured amorphous oxides with Sn or Mg, HSE06's gaps were on average 31% too narrow, and HISS's and DD-PBE0's 12 and 15% off (root mean squares). What follows is of the same method in oxides of In, Ga and Zn alone. For H⁺ in crystalline In₂O₃, HSE06's diffusivity at 450 °C was 6 times the measured one, within our bar of 30 times, but its activation energy was 44% (0.21 eV) too high, which misses our bar of 25%. In amorphous InGaZnO₄, HSE06's diffusivity (a geometric mean of eight cells) was off from four measured ones by a factor of 12 (from the logarithms' root mean square), within the bar of 30, being about 12 times too low at 100 °C and 19 times too high at 400. Its activation energy was 54% (0.44 eV) over the slope through those four, which misses the bar of 25%, and the other methods' were 46 to 68% over. The search was widened after the first comparison, in which HSE06 had a factor of 14 and 61%. The four are from one study, by way of a later paper's figure, of films rich in H whose ratio we took to be 1:1:1, and don't lie on one line: deuterium's slope up to 200 °C is 0.89 eV, and H's from 300 °C is 1.29. In crystalline ZnO, where we set no bar as measured slopes disagree, HSE06's diffusivity at 300 °C was about 85 times two measured ones, which traps may lower. Models of films' anneals and transistors' drift that were built on like calculations have missed their tests against measurements."}], "members": [{"member": "In₂O₃, in cells of 150 atoms, cooled at 30 K/ps", "note": "6 cells have it, and the standard error is about 0.4.", "r²SCAN": -12.6, "HSE06": -12.5, "DD-PBE0": -12.5, "HISS": -12.9, "HSE06, relaxed": -12.3}, {"member": "In:W = 14:1, in cells of 156 atoms, cooled at 30 K/ps", "note": "6 cells have it, and the standard error is about 0.6.", "r²SCAN": -12.5, "HSE06": -12.4, "DD-PBE0": -12.5, "HISS": -13.3, "HSE06, relaxed": -12.4}, {"member": "In:W = 5:1, in cells of 165 atoms, cooled at 30 K/ps", "note": "6 cells have it, and the standard error is about 0.7.", "r²SCAN": -12.5, "HSE06": -12.7, "DD-PBE0": -14.3, "HISS": -14.2, "HSE06, relaxed": -12.6}], "agreement": {"margin": 0.98, "all methods": {"on_each_member's_sign": {"agree": 3, "disagree": 0}, "on_each_pair's_order": {"agree": 0, "disagree": 0, "too_close_to_tell": 3}}, "HSE06 against r²SCAN": {"on_each_member's_sign": {"agree": 3, "disagree": 0}, "on_each_pair's_order": {"agree": 0, "disagree": 0, "too_close_to_tell": 3}, "mean_difference": 0.0, "mean_absolute_difference_as_percent_of_the_mean_size": 1.1, "mean_absolute_difference_in_changes_between_members_as_percent_of_their_mean_size": null}, "DD-PBE0 against r²SCAN": {"on_each_member's_sign": {"agree": 3, "disagree": 0}, "on_each_pair's_order": {"agree": 0, "disagree": 0, "too_close_to_tell": 3}, "mean_difference": -0.567, "mean_absolute_difference_as_percent_of_the_mean_size": 5.1, "mean_absolute_difference_in_changes_between_members_as_percent_of_their_mean_size": null}, "HISS against r²SCAN": {"on_each_member's_sign": {"agree": 3, "disagree": 0}, "on_each_pair's_order": {"agree": 0, "disagree": 0, "too_close_to_tell": 3}, "mean_difference": -0.933, "mean_absolute_difference_as_percent_of_the_mean_size": 7.4, "mean_absolute_difference_in_changes_between_members_as_percent_of_their_mean_size": null}, "HSE06, relaxed against r²SCAN": {"on_each_member's_sign": {"agree": 3, "disagree": 0}, "on_each_pair's_order": {"agree": 0, "disagree": 0, "too_close_to_tell": 3}, "mean_difference": 0.1, "mean_absolute_difference_as_percent_of_the_mean_size": 1.3, "mean_absolute_difference_in_changes_between_members_as_percent_of_their_mean_size": null}}}]}